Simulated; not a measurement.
{"formula": "Ca5AgZn2", "space_group": "I4/mcm", "property": "Bader charges", "method": {"name": "r²SCAN, with Bader's analysis of the density", "program": "our DFT code", "known_error": "In our tests on over 100 crystals, our DFT code's and VASP's mean charges of an element differed by 0.01 e in the median, and by about 0.3 e at most, in perchlorates, where our DFT code's match a calculation with all the electrons."}, "notes": ["Sites are numbered by element in the order of the structure's list, and are given only where an element's atoms differ by 0.05 e or more.", "A Bader charge is not an oxidation state: in a salt it's usually smaller, and in an alloy it also counts how the atoms share the space.", "Our own script averages the atoms' charges, and gives any maximum of the density on a bond between two like atoms of a non-metal or metalloid to those atoms.", "Electrons between the atoms, as in an electride, count as an atom's unless the density has a maximum there."], "structure": {"cell": {"a": 7.804, "c": 15.403}, "sites": [["Ca", "4c", 0, 0, 0], ["Ca", "16l", 0.1715, 0.6715, 0.1463], ["Ag", "4a", 0, 0, 0.25], ["Zn", "8h", 0.3847, 0.8847, 0]], "relaxed_in": "r²SCAN", "starting_structure": "a calculated one from the Alexandria database"}, "values": {"mean_charges_e": {"Ca": 1.24, "Ag": -2.57, "Zn": -1.79}, "charges_of_unlike_sites_e": {"Ca1": 1.19, "Ca2": 1.25}, "mean_basin_volumes_Å3": {"Ca": 18.2, "Ag": 59.6, "Zn": 41.6}, "electrons_outside_the_atoms_per_formula_unit": 0.03}, "ground_state": {"method": "r²SCAN", "program": "our DFT code", "energy_above_hull_meV_per_atom": 0, "magnetic_order": "none"}, "notes_on_the_results": {"notes": ["The density has maxima away from the nuclei, whose 0.03 electrons per formula unit belong to no atom."]}, "run_times": {"this_property": ["Our DFT code, r²SCAN single point with Bader charges (16 atoms, 200 k-points): 42 s on 4 vCPUs (AMD EPYC)."]}}